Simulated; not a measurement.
{"formula": "Ba3Mn2O8", "space_group": "R-3m", "property": "band gap and magnetic moments under pressure", "method": {"name": "r²SCAN+U (U = 1.7 eV on Mn), from cells of slightly less and more volume with the shape and atoms relaxed, at 0 K", "program": "dft", "known_error": "In our tests of r²SCAN on nine mostly stiff crystals without moments, the gap's dE/d ln V was on average 1.0 eV from the measured one and its dE/dP 7 meV per GPa, though a soft crystal's error per GPa can be many times that, and those tests say nothing of a magnet's slopes."}, "notes": ["The remaining notes are on the crystal's structure and ground state.", "In our tests on oxides, the gap in r²SCAN with a U missed measured ones by 0.5 eV on average, and was about as often too wide as too narrow.", "r²SCAN+U can choose the wrong magnetic order, or give one to a crystal that really has none."], "caution": "Some of these results are doubtful; see the notes after them.", "values": {"gap_slope_with_pressure_meV_per_GPa": 0.1, "gap_slope_with_log_volume_eV": -0.01, "least_direct_gap_slope_with_log_volume_eV": -0.03, "log_moment_slope_with_log_volume": 0.12, "hydrostatic_bulk_modulus_GPa": 78.4}, "structure": {"cell": {"a": 5.718, "c": 21.442}, "sites": [["Ba", "3a", 0, 0, 0], ["Ba", "6c", 0, 0, 0.2069], ["Mn", "6c", 0, 0, 0.4071], ["O", "6c", 0, 0, 0.329], ["O", "18h", 0.1608, 0.8392, 0.5657]], "relaxed_in": "r²SCAN+U (U = 1.7 eV on Mn)", "starting_structure": "a measured one from the Crystallography Open Database"}, "ground_state": {"method": "r²SCAN+U", "program": "dft", "energy_above_hull_meV_per_atom": 0, "band_gap_eV": 2.13, "magnetic_order": "antiferromagnetic"}, "notes_on_the_results": {"notes": ["With 2% less and more volume (steps of 0.02 in ln V), and the shape and atoms relaxed, in the same magnetic order, the pressure changes by +1.65 and −1.49 GPa, which is a bulk modulus of 78.4 GPa. Each 1% of volume changes a by 0.38% and c by 0.25%.", "The r²SCAN+U gap changes by 0 meV when squeezed and by 0 meV when stretched, so dE/d ln V is −0.01 eV and dE/dP is 0.1 meV per GPa.", "The least direct gap changes by 0 meV when squeezed and by −1 meV when stretched, so its dE/d ln V is −0.03 eV and its dE/dP is 0.3 meV per GPa.", "The integral of the spin density's size, which is 0.35 μB per atom, changes by −0.23% when squeezed and by +0.23% when stretched, so d ln m/d ln V is 0.12.", "A slope of under 1 eV in the volume is within the method's error, so even its sign is unsure."]}, "run_times": {"this_property": ["r²SCAN+U relaxation in a fixed cell, 5 runs (13 atoms, 196 k-points, spin-polarised): from 13 s (3 steps) to 30 s (5 steps) on 16 vCPUs, summing to 1.9 min.", "r²SCAN+U single point with band energies, 3 runs (13 atoms, 196 k-points, bands at 30 k-points, spin-polarised): 10 to 17 s each on 16 vCPUs (AMD EPYC), summing to 38 s.", "Together these used 40 vCPU-minutes."]}}